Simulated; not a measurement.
{"formula": "Sr3Pt8Ga", "space_group": "R3m", "property": "plasma frequency and Fermi velocity", "method": {"name": "r²SCAN", "program": "The DFT code and BoltzTraP2 26.3.1", "known_error": "In our tests on 28 metals, its plasma frequencies missed the measured ones by 13% in the median and were mostly too high, most of all in the magnets Fe and FeSn, at 1.7 and 2.6 times the measured."}, "notes": ["BoltzTraP2 interpolated the bands from 98 irreducible k-points. The sums over the Fermi surface are at 300 K, without spin–orbit coupling. The plasma frequency is Drude's, unscreened. All electrons are taken to have one mean free path λ, which isn't calculated. Correlations that make electrons heavier are left out."], "structure": {"cell": {"a": 5.503, "c": 26.682}, "sites": [["Sr", "3a", 0, 0, 0], ["Sr", "3a", 0, 0, 0.1298], ["Sr", "3a", 0, 0, 0.5154], ["Pt", "3a", 0, 0, 0.3152], ["Pt", "3a", 0, 0, 0.8169], ["Pt", "9b", 0.1664, 0.8336, 0.9006], ["Pt", "9b", 0.1664, 0.8336, 0.3995], ["Ga", "3a", 0, 0, 0.6533]], "relaxed_in": "r²SCAN", "starting_structure": "a calculated one from the Alexandria database"}, "values": {"plasma_frequency_eV": 3.59, "rms_fermi_velocity_1e5_m_per_s": 5.22, "resistivity_times_mean_free_path_1e-16_ohm_m2": 21.0, "lowest_plasma_frequency_eV": 3.37, "highest_plasma_frequency_eV": 3.69, "resistivity_times_mean_free_path_along_best_axis_1e-16_ohm_m2": 19.4, "resistivity_times_mean_free_path_along_worst_axis_1e-16_ohm_m2": 25.3}, "ground_state": {"method": "r²SCAN", "program": "dft", "energy_above_hull_meV_per_atom": 70, "magnetic_order": "none"}, "notes_on_the_results": {"notes": ["The plasma frequency is 3.69 eV in the ab plane and 3.37 along c, with a root mean square of 3.59. On their own k-mesh, these sums have 0.35 states per eV and atom at the Fermi level.", "The resistivity times λ is 19.4 × 10⁻¹⁶ Ω m² in the ab plane and 25.3 along c, with a harmonic mean of 21.0."]}, "run_times": {"this_property": ["r²SCAN single point with band energies (12 atoms, 196 k-points, bands at 48 k-points): 48 s on 4 vCPUs (Intel Xeon).", "r²SCAN single point with band energies, 2 runs (12 atoms, 196 k-points): 9 s (bands at 98 k-points) and 70 s (bands at 320 k-points) on 16 vCPUs.", "BoltzTraP2, band interpolation and Boltzmann transport, 2 runs (12 atoms, 7 bands): 4 s (48 irreducible k-points) and 4 s (98 irreducible k-points) on 4 vCPUs (AMD EPYC).", "Together these used 25 vCPU-minutes."]}}